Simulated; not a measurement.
{"formula": "BaBiCoO4", "space_group": "P-1", "property": "band gap", "method": {"name": "HSE06, without phonons or spin–orbit coupling, but for the values that name the coupling", "program": "dft", "known_error": "In our tests on 44 magnetic insulators of 3d metals, HSE06 missed the measured gap, mostly an edge of absorption, by 0.7 eV on average, and was usually too wide."}, "notes": ["Whether the gap is direct is judged in the zone of the magnetic cell, which is twice as large as the crystal's primitive cell and folds its bands.", "Excitations within a partly filled d shell can absorb light far below this gap.", "That is with the moments along c, and is only an estimate, since a magnet's band edges may be other states in the two methods.", "The remaining notes are on the crystal's structure and ground state.", "r²SCAN+U can choose the wrong magnetic order, or give one to a crystal that really has none.", "With a U, an order of the d orbitals can distort a crystal far more than it really does."], "structure": {"cell": {"a": 5.491, "b": 6.892, "c": 7.671, "alpha": 65.92, "beta": 77.62, "gamma": 89.33}, "sites": [["Ba", "2i", 0.2457, 0.2387, 0.0244], ["Bi", "2i", 0.4058, 0.2322, 0.5298], ["Co", "2i", 0.1387, 0.6725, 0.2937], ["O", "2i", 0.0638, 0.0933, 0.7338], ["O", "2i", 0.2241, 0.5741, 0.1141], ["O", "2i", 0.2343, 0.5038, 0.5512], ["O", "2i", 0.438, 0.8711, 0.2309]], "relaxed_in": "r²SCAN+U (U = 2.3 eV on Co)", "starting_structure": "a calculated one from the Alexandria database"}, "values": {"band_gap_eV": 3.62, "gap_type": "indirect, but nearly direct", "least_direct_gap_eV": 3.64, "band_gap_with_spin_orbit_eV": 3.61, "sizes_of_the_largest_moments_within_atomic_spheres_μB": {"Co": 2.8, "O": 0.39}}, "ground_state": {"method": "r²SCAN+U", "program": "dft", "energy_above_hull_meV_per_atom": 92, "band_gap_eV": 2.28, "band_gap_with_spin_orbit_eV": 2.27, "magnetic_order": "antiferromagnetic"}, "notes_on_the_results": {"notes": ["The gap with spin–orbit coupling is HSE06's, less the 0.01 eV that the coupling takes from the gap in r²SCAN+U on this structure.", "The remaining notes are on the crystal's structure and ground state.", "The crystal's relaxation began in space group P2_1/m with 14 atoms in the primitive cell, and didn't keep that symmetry."]}, "run_times": {"this_property": ["HSE06 single point with band energies (28 atoms, 18 k-points, bands at 7 k-points, spin-polarised): 50 s on 32 vCPUs (AMD EPYC)."]}}